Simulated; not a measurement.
{"formula": "BiVO4", "space_group": "I4_1/a", "property": "relaxed structure and ground state", "method": {"name": "r²SCAN0", "program": "dft", "in_general": "The crystal is relaxed with density functional theory in a plane-wave PAW code, using r²SCAN0, a hybrid of r²SCAN with a quarter of exact exchange, with spin. DFT starts from a learned potential's guess (PET-MAD or PET-OMat) where that lies near the starting structure, and from the starting structure too where the guess goes far. A few collinear magnetic orders are tried wherever a moment survives, and the relaxation keeps the starting symmetry unless such an order lowers it. All this is at 0 K, for perfectly ordered crystals, without zero-point energy, spin–orbit coupling, a Hubbard U or long-range dispersion forces. Here r²SCAN relaxes each crystal first and searches its magnetic orders. r²SCAN0 then relaxes it again on a coarser k-mesh, and its energy is corrected to the usual mesh by the change that r²SCAN shows between the two. In HSE06, where we tested it, that leaves an error of about 2 meV per atom in an insulator, and up to 20 in a metal. Where both functionals give a crystal no moments and a gap of over 0.15 eV, and r²SCAN shows that the coarser mesh displaces its structure, that is corrected in the same way.", "caveats": ["Spin–orbit coupling, which is left out, may narrow this gap. In our tests on 266 insulators with bismuth, pooled over methods from PBE and r²SCAN to hybrids and G₀W₀, it took 0.45 eV off the gap in the median, and up to 1.7."]}, "values": {"volume_Å3_per_atom": 12.46, "density_g_per_cm3": 7.19, "band_gap_eV": 4.34, "least_direct_gap_eV": 4.43, "magnetic_order": "none"}, "structure": {"origin_choice": 2, "cell": {"a": 5.086, "c": 11.566}, "sites": [["Bi", "4a", 0, 0.25, 0.125], ["V", "4b", 0, 0.25, 0.625], ["O", "16f", 0.1377, -0.0019, 0.2968]], "relaxed_in": "r²SCAN0", "starting_structure": "a calculated one from the Materials Project", "before_relaxation": {"space_group": "I4_1/a", "origin_choice": 2, "cell": {"a": 5.122, "c": 11.592}, "sites": [["Bi", "4a", 0, 0.25, 0.125], ["V", "4b", 0, 0.25, 0.625], ["O", "16f", 0.141, 0, 0.2959]]}}, "measured": ["Measured at 295 K, in space group C2/c: a = 7.247 Å, b = 11.697 Å, c = 5.090 Å and β = 134.22° (Sleight et al., Materials Research Bulletin, 1979; COD 9013437). The relaxed volume is 3.2% smaller. The relaxed crystal is more symmetric than the measured one: its cell's shape differs by strains of up to 1.1%, and its atoms are displaced by up to 0.10 Å."], "notes_on_the_results": {"notes": ["Relaxed BiVO₄: space group I4_1/a, 12 atoms in the primitive cell, 12.46 Å³ per atom, 7.19 g/cm³", "Neighbours: Bi has 8 O (4 at 2.42 and 4 at 2.47 Å) [BiO₈ triangular dodecahedron]. V has 4 O at 1.70 Å [VO₄ tetrahedron, angles 106 to 116°]. O has 1 V at 1.70 Å and 2 Bi at 2.42 and 2.47 Å. The shortest Bi–V distance is 3.60 Å, Bi–Bi 3.85 Å and V–V 3.85 Å.", "Formation energy: −2.074 eV per atom, from rhombohedral Bi (space group R-3m), bcc V (space group Im-3m) and O₂ molecules.", "Magnetism: no moments.", "r²SCAN had relaxed the crystal to 12.70 Å³ per atom.", "Band gap (r²SCAN0): 4.34 eV, indirect, from a point near k = (0.33, 0.35, 0) to a point near k = (0.09, 0.5, 0). The least direct gap is 4.43 eV, at a point near k = (0.11, 0.46, 0). Spin–orbit coupling, which is left out, may narrow this gap. In our tests on 266 insulators with bismuth, pooled over methods from PBE and r²SCAN to hybrids and G₀W₀, it took 0.45 eV off the gap in the median, and up to 1.7. On this structure r²SCAN's gap is 2.52 eV, and its least direct gap is 2.60 eV. Here k is in the reciprocal axes of the conventional cell."]}, "run_times": {"this_calculation": ["The learned potential PET-OMat, first guess at the structure, which DFT may not use (12 atoms): 10 s on 4 vCPUs (AMD EPYC).", "r²SCAN single point, 4 runs (12 atoms): from 6 s (32 k-points) to 12 s (256 k-points) on 4 vCPUs (AMD EPYC), summing to 40 s.", "r²SCAN relaxation (12 atoms, 75 k-points, 6 steps): 12 s on 4 vCPUs (AMD EPYC).", "r²SCAN0 relaxation (12 atoms, 32 k-points, 5 steps): 40 s on 16 vCPUs (Intel Xeon).", "r²SCAN single point with band energies, 3 runs (12 atoms, 75 k-points): from 10 s (bands at 82 k-points) to 16 s (bands at 60 k-points) on 4 vCPUs, summing to 38 s.", "r²SCAN0 single point with band energies (12 atoms, 75 k-points, bands at 5 k-points): 21 s on 16 vCPUs (Intel Xeon).", "Together these used 23 vCPU-minutes."]}}